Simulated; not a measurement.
{"series": "The resistivity of Ru in place of an atom in conductors for wiring (those whose own defects typically add over 60 µΩ·cm per at.%)", "what_changes": "the conductor, and the site in a compound", "about": "These values are gathered from the members' own records, and the series may have further members that aren't given here. A pair of members is compared in the methods that have both. The methods disagree on it if two put it in opposite orders, each by more than any stated margin, and it's otherwise too close to tell if one is within that margin. Signs are counted likewise. A percentage is null where the mean size is within the margin. Agreement between methods doesn't show that they're right.", "quantities": [{"quantity": "the added resistivity in the dilute limit, in µΩ·cm per at.%, as a mean over directions", "methods_and_checks": ["The cold residual resistivity of a lone relaxed defect, by plane-wave PAW DFT, with no spin–orbit coupling. This method passed its lab check on elemental metals. The main method differed from the measured residual resistivities of 67 solutes and vacancies, in 12 elemental metals, by 30% on average, where our limit for passing is 35%. The 6 vacancies were off by a factor of 1.6 on average (5 too high), and the 12 solutes in cobalt by a factor of 1.6 on average (11 too low). The worst was a magnetic solute, too low by a factor of 4.9 in r²SCAN, but within a quarter in three other functionals. The main method differed from 6 less certain values, among them Ru's only two, by a factor of 2.3 on average. We found no measurement for Rh, Ir or a compound."], "members": [{"member": "CoSi: Ru on the Co site", "note": "Its final runs have a smearing of 0.03 eV, in place of our usual 0.1, unless this note says otherwise. Defects add very much in this crystal, as they do in semimetals. The value is only the slope at vanishing concentration, with the pure, cold crystal's Fermi level. A whole at.% would shift and blur the bands, and may add far less, as it may at room temperature.", "r²SCAN": 475.0, "PBEsol": 325.0, "RPBE": 334.0, "LAK": 721.0}, {"member": "CoSi: Ru on the Si site", "r²SCAN": 523.0, "PBEsol": 1790.0, "RPBE": 1670.0}, {"member": "MoSi2: Ru on the Mo site", "note": "Defects add very much in this crystal, as they do in semimetals. The value is only the slope at vanishing concentration, with the pure, cold crystal's Fermi level. A whole at.% would shift and blur the bands, and may add far less, as it may at room temperature. The small cell's value is 18% higher, so the large one's may not have converged. In r²SCAN, PBEsol, RPBE and LAK the program warns that the defect's disturbance fills the supercell.", "r²SCAN": 103.0, "PBEsol": 77.8, "RPBE": 87.0, "LAK": 141.0}, {"member": "MoSi2: Ru on the Si site", "note": "Defects add very much in this crystal, as they do in semimetals. The value is only the slope at vanishing concentration, with the pure, cold crystal's Fermi level. A whole at.% would shift and blur the bands, and may add far less, as it may at room temperature.", "r²SCAN": 89.0, "PBEsol": 97.9, "RPBE": 93.3, "LAK": 77.6}, {"member": "Al3Nb: Ru on the Al site 2b", "note": "Its final runs have a smearing of 0.03 eV, in place of our usual 0.1, unless this note says otherwise. Defects add very much in this crystal, as they do in semimetals. The value is only the slope at vanishing concentration, with the pure, cold crystal's Fermi level. A whole at.% would shift and blur the bands, and may add far less, as it may at room temperature.", "r²SCAN": 220.0, "PBEsol": 216.0, "RPBE": 220.0, "LAK": 216.0}, {"member": "Al3Nb: Ru on the Al site 4d", "note": "Its final runs have a smearing of 0.03 eV, in place of our usual 0.1, unless this note says otherwise. Defects add very much in this crystal, as they do in semimetals. The value is only the slope at vanishing concentration, with the pure, cold crystal's Fermi level. A whole at.% would shift and blur the bands, and may add far less, as it may at room temperature. The small cell's value is 17% higher, so the large one's may not have converged.", "r²SCAN": 402.0, "PBEsol": 342.0, "RPBE": 344.0, "LAK": 422.0}, {"member": "Al3Nb: Ru on the Nb site", "note": "Its final runs have a smearing of 0.03 eV, in place of our usual 0.1, unless this note says otherwise. Defects add very much in this crystal, as they do in semimetals. The value is only the slope at vanishing concentration, with the pure, cold crystal's Fermi level. A whole at.% would shift and blur the bands, and may add far less, as it may at room temperature.", "r²SCAN": 128.0, "PBEsol": 115.0, "RPBE": 117.0, "LAK": 144.0}], "agreement": {"margin": 0.1, "PBEsol against r²SCAN": {"on_each_member's_sign": {"agree": 7, "disagree": 0}, "on_each_pair's_order": {"agree": 19, "disagree": 2}, "mean_difference": 146.0, "mean_absolute_difference_as_percent_of_the_mean_size": 78.8, "mean_absolute_difference_in_changes_between_members_as_percent_of_their_mean_size": 190.1}, "RPBE against r²SCAN": {"on_each_member's_sign": {"agree": 7, "disagree": 0}, "on_each_pair's_order": {"agree": 19, "disagree": 2}, "mean_difference": 132.0, "mean_absolute_difference_as_percent_of_the_mean_size": 71.0, "mean_absolute_difference_in_changes_between_members_as_percent_of_their_mean_size": 172.6}, "LAK against r²SCAN": {"on_each_member's_sign": {"agree": 6, "disagree": 0}, "on_each_pair's_order": {"agree": 15, "disagree": 0}, "mean_difference": 50.8, "mean_absolute_difference_as_percent_of_the_mean_size": 23.7, "mean_absolute_difference_in_changes_between_members_as_percent_of_their_mean_size": 48.5}}}]}